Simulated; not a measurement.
{"formula": "Fe2O(BO3)", "space_group": "P2_1/c", "property": "magnetic ground state among collinear orders", "method": {"name": "r²SCAN+U (U = 2.5 eV on Fe)", "program": "dft", "known_error": "On oxides and halides with a U in our tests, it told rightly whether a magnet has a net moment or is an antiferromagnet in 158 of 184, missed measured ordered moments by 0.3 μB on average, and gave an order to 10 of 11 that really have none. Its competing phases and elements may have used one too. Put on one zero, their energies agreed within 0.13 meV per atom in nine of ten, but about one magnetic run in fifty ended in another state."}, "notes": ["The moments are spins alone, and a site's is that within a sphere whose radius is about 0.4 of its atom's shortest bond.", "A label such as Fe1 counts that element's sites, in the structure's order.", "In our tests on oxides, the gap in r²SCAN with a U missed measured ones by 0.5 eV on average, and was about as often too wide as too narrow.", "With a U, an order of the d orbitals can distort a crystal far more than it really does."], "caution": "Some of these results are doubtful; see the notes after them.", "structure": {"cell": {"a": 3.13, "b": 9.356, "c": 10.026, "beta": 108.17}, "sites": [["Fe", "4e", 0.0502, 0.1027, 0.3118], ["Fe", "4e", 0.3216, 0.6177, 0.5659], ["B", "4e", 0.36, 0.1672, 0.6297], ["O", "4e", 0.1341, 0.5041, 0.3869], ["O", "4e", 0.2413, 0.2432, 0.5041], ["O", "4e", 0.3695, 0.0233, 0.6294], ["O", "4e", 0.4715, 0.2414, 0.7568]], "relaxed_in": "r²SCAN+U (U = 2.5 eV on Fe)", "starting_structure": "a calculated one from the Materials Project"}, "values": {"magnetic_order": "antiferromagnetic", "kind_of_order_is_decided_in_this_method": true, "net_moment_μB_per_formula_unit": 0.0, "site_moments_μB": {"Fe1": [3.4, -3.4], "Fe2": [3.95, -3.95], "O1": [0.09, -0.09], "O4": [0.05, -0.05]}, "list_of_orders": [{"order": "the ground state's order (spins opposed in half of the Fe2–Fe2 pairs at 2.98 Å, half of the Fe1–Fe2 pairs at 3.25 Å, 2/3 at 3.54 Å and none of the Fe1–Fe1 pairs at 4.80 Å)", "energy_meV_per_magnetic_atom": -35}, {"order": "spins opposed in none of the Fe2–Fe2 pairs at 2.98 Å, none of the Fe1–Fe2 pairs at 3.25 Å, all at 3.54 Å and all of the Fe1–Fe1 pairs at 4.80 Å", "energy_meV_per_magnetic_atom": -35}, {"order": "spins opposed in none of the Fe2–Fe2 pairs at 2.98 Å, all of the Fe1–Fe2 pairs at 3.25 Å, all at 3.54 Å and none of the Fe1–Fe1 pairs at 4.80 Å", "energy_meV_per_magnetic_atom": -34}, {"order": "spins opposed in all of the Fe2–Fe2 pairs at 2.98 Å, none of the Fe1–Fe2 pairs at 3.25 Å, 2/3 at 3.54 Å and all of the Fe1–Fe1 pairs at 4.80 Å", "energy_meV_per_magnetic_atom": -25}, {"order": "parallel spins", "energy_meV_per_magnetic_atom": 0}]}, "measured": ["The measured magnetic order is ferrimagnetic, at low temperature (quoted by Kazak et al., arXiv:1504.05870, 2015).", "A real order can be non-collinear, or repeat over a longer distance than any of the few arrangements that are calculated."], "ground_state": {"method": "r²SCAN+U", "program": "dft", "energy_above_hull_meV_per_atom": 25}, "notes_on_the_results": {"notes": ["By their coarse meshes of k-points, the list's energies can be several meV off.", "The crystal's relaxation began in space group Pnma with 28 atoms in the primitive cell, and didn't keep that symmetry.", "The crystal lies 25 meV per atom above another structure of this formula, one from the Materials Project in space group P2_1/c too but with its atoms arranged differently.", "Spins are parallel out to 2.96 Å, and opposed in all of the Fe2–Fe2 pairs at 3.00 Å and in all of the Fe1–Fe1 pairs at 3.13 Å.", "This is the lowest state found from 55 collinear starts. The list's distances and energies, per Fe, are from rougher runs with fewer k-points, on the structure to which parallel spins first relaxed. With the two compared states relaxed and with the full k-points, this state lies 45 meV per Fe below parallel spins. In rougher runs, whose k-points may differ, another magnetic order has nearly the lowest one's energy, and a gap in r²SCAN+U that is about 0.6 eV narrower. The list leaves out further states, from −34 up.", "Parallel spins gain 5.1 meV per Fe by a distortion that changes the crystal's symmetry, to which an opposed order led, and the comparison allows for that.", "The electrons with a U may settle in several states, and this is the lowest that a search found in this cell. The orbitals with a U have less symmetry than the starting structure, and the atoms were free to follow."]}}